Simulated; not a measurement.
{"formula": "SrCaO2", "space_group": "R-3m", "property": "electric field gradients and quadrupole couplings", "method": {"name": "r²SCAN", "program": "dft", "known_error": "In our tests on 74 crystals, 83 quadrupole couplings of various elements lay typically 10% from the measured ones, and within 25% four times in five, though small ones can be far off."}, "notes": ["The gradients are for atoms at rest. Vzz is the tensor's principal value of largest size. A coupling is the size of eQVzz/h, for the isotope's tabulated quadrupole moment Q (Stone, IAEA, INDC(NDS)-0833, 2021).", "The remaining notes are on the crystal's structure and ground state.", "The gap in r²SCAN is typically 20 to 30% too narrow, by our tests."], "caution": "The crystal's structure or ground state is in some doubt; see the notes after the results.", "values": {"sites": {"Sr": {"Vzz_1e21_V_per_m2": -3.46, "asymmetry": 0.0, "isotope": "87Sr", "quadrupole_coupling_size_MHz": 25.5, "highest_NQR_line_MHz": 4.25}, "Ca": {"Vzz_1e21_V_per_m2": 1.1, "asymmetry": 0.0, "isotope": "43Ca", "quadrupole_coupling_size_MHz": 1.08, "highest_NQR_line_MHz": 0.232}, "O": {"Vzz_1e21_V_per_m2": -0.09, "asymmetry": 0.0, "Vzz_axis": "along c", "isotope": "17O", "quadrupole_coupling_size_MHz": 0.056, "highest_NQR_line_MHz": 0.017}}}, "structure": {"cell": {"a": 3.517, "c": 17.289}, "sites": [["Sr", "3a", 0, 0, 0], ["Ca", "3b", 0, 0, 0.5], ["O", "6c", 0, 0, 0.2451]], "relaxed_in": "r²SCAN", "starting_structure": "a calculated one from the Alexandria database"}, "ground_state": {"method": "r²SCAN", "program": "dft", "energy_above_hull_meV_per_atom": 28, "magnetic_order": "none"}, "notes_on_the_results": {"notes": ["By Löwdin's projections, O's p orbital along the axis of Vzz holds 1.68 electrons, and the two across it 1.68 each on average. These counts move charge from anions to cations, so they compare only between sites with like neighbours, and to about 0.03 electron. In our tests an imbalance of under 0.2 electron followed the gradient poorly.", "The remaining notes are on the crystal's structure and ground state.", "Learned potentials relaxed some other structures of this formula and put them higher, and DFT didn't calculate them, so one may still be lower."]}, "run_times": {"this_property": ["r²SCAN single point with electric field gradients (4 atoms, 784 k-points): 4 s on 4 vCPUs (AMD EPYC).", "r²SCAN single point (4 atoms, 784 k-points): 5 s on 4 vCPUs (AMD EPYC).", "Together these used 36 vCPU-seconds."]}}